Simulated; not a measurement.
{"formula": "NbSbO4", "space_group": "Pna2_1", "property": "dielectric response", "method": {"name": "r²SCAN perturbation theory, at 0 K", "program": "dft", "known_error": "In our tests against measurements, in r²SCAN, electronic permittivities over 5, in transition metals' compounds, were typically 16% too high (12 crystals), and static ones over 40 were from 6 to 130% too high, the largest worst (8, mostly measured at room temperature)."}, "notes": ["The indices and the reflectance, at normal incidence, hold well below the gap and above the vibrations, and the polarisability is by Clausius and Mossotti's relation. A single permittivity is a mean over directions, and the single index and the reflectance follow from the mean electronic permittivity. The principal indices are listed lowest first, and the birefringence is their spread.", "Tensors have x along a and y in the plane of a and b, and a Born tensor is that of the atom at its site's listed position, with a row for each direction of the field. An element's sites are numbered in the structure's order.", "The listed frequencies are harmonic, at Γ and transverse, with each degenerate set given once. Stability away from Γ wasn't calculated.", "The static permittivity is for a cell that keeps its shape, so it leaves out any part from a piezoelectric strain.", "The values leave out spin–orbit coupling.", "The remaining notes are on the crystal's structure and ground state.", "The gap in r²SCAN is typically 20 to 30% too narrow, by our tests."], "structure": {"cell": {"a": 5.567, "b": 4.93, "c": 11.915}, "sites": [["Nb", "4a", 0.1066, 0.014, 0], ["Sb", "4a", 0.0405, 0.4521, 0.253], ["O", "4a", 0.0768, 0.7025, 0.4361], ["O", "4a", 0.138, 0.2188, 0.5373], ["O", "4a", 0.1474, 0.8343, 0.8359], ["O", "4a", 0.1729, 0.1667, 0.1462]], "relaxed_in": "r²SCAN", "starting_structure": "a measured one from the Crystallography Open Database"}, "values": {"static_permittivity": 65.0, "electronic_permittivity": 5.63, "ionic_permittivity": 59.4, "refractive_index": 2.37, "principal_refractive_indices": [2.35, 2.38, 2.387], "birefringence": 0.037, "reflectance_below_the_gap": 0.166, "electronic_polarisability_Å3_per_formula_unit": 11.8, "static_permittivity_tensor": [[28.2, 0, 0], [0, 39.3, 0], [0, 0, 127]], "electronic_permittivity_tensor": [[5.66, 0, 0], [0, 5.52, 0], [0, 0, 5.7]], "born_charges_e": [{"site": "Nb", "mean": 7.49, "tensor": [[7.47, -0.43, 0.2], [0.21, 8.11, -0.75], [0.7, 0.17, 6.9]]}, {"site": "Sb", "mean": 4.27, "tensor": [[4.23, 0.21, 0.07], [-0.07, 3.67, 0.75], [0.4, 0.96, 4.9]]}, {"site": "O1", "mean": -3.16, "tensor": [[-3.08, 1.75, 0.23], [1.91, -3.56, -1.28], [0.27, -1.25, -2.82]]}, {"site": "O2", "mean": -3.02, "tensor": [[-3.75, -2.38, -0.37], [-2.54, -3.8, -0.25], [-0.06, -0.13, -1.5]]}, {"site": "O3", "mean": -2.6, "tensor": [[-2.68, -1.26, 0.17], [-0.5, -2.04, -0.83], [0.34, -1.01, -3.06]]}, {"site": "O4", "mean": -2.99, "tensor": [[-2.19, 0.64, -0.45], [0.29, -2.37, -1.55], [-0.61, -1.83, -4.41]]}], "infrared_active_frequencies_cm-1": [45, 68, 92, 94, 100, 119, 125, 128, 133, 148, 151, 184, 196, 197, 200, 201, 222, 236, 241, 247, 247, 264, 267, 289, 289, 290, 307, 317, 338, 339, 382, 384, 384, 393, 417, 418, 479, 481, 483, 489, 511, 592, 594, 613, 651, 653, 693, 707, 745, 800, 899], "permittivity_that_each_adds": [22.3, 1.51, 1.16, 0.02, 11.0, 0.02, 0.84, 3.0, 0.19, 1.25, 2.02, 0.61, 0.09, 3.23, 0.86, 0.03, 0.59, 0.0, 0.02, 1.35, 0.11, 0.07, 0.51, 0.04, 0.25, 0.28, 0.28, 1.05, 1.24, 0.92, 0.27, 0.17, 0.01, 0.06, 0.05, 0.1, 0.02, 0.54, 0.41, 0.91, 1.12, 0.0, 0.31, 0.06, 0.06, 0.21, 0.04, 0.08, 0.07, 0.0, 0.01], "other_optical_frequencies_cm-1": [48, 91, 110, 143, 169, 211, 240, 260, 330, 335, 363, 406, 427, 508, 531, 608, 626, 899], "highest_polar_longitudinal_frequency_cm-1": 908}, "measured": ["Measured: refractive index 2.4588 (stibiocolumbite, single crystal, at 589 nm, greatest principal value).", "Measured: refractive index 2.44 (stibiocolumbite, at 589 nm, middle principal value).", "Measured: refractive index 2.419 (stibiocolumbite, at 589 nm, middle principal value, natural mineral, may contain Ta)."], "ground_state": {"method": "r²SCAN", "program": "dft", "energy_above_hull_meV_per_atom": 0, "magnetic_order": "none"}, "notes_on_the_results": {"notes": ["Of the 59.4 that the ions add to the mean permittivity, 22.3 comes from the vibration at 45 cm⁻¹ (kinetic energy 62% Sb, 20% O and 17% Nb) and 11.0 from that at 100 cm⁻¹ (48% O, 29% Sb and 23% Nb). The polar vibrations' mean frequency, weighted by what each adds and taken over inverse squares, is 67 cm⁻¹.", "The lowest optical vibration's kinetic energy is 62% Sb, 20% O and 17% Nb, and the highest one's 98% O."]}, "run_times": {"this_property": ["r²SCAN DFPT Γ-point phonons, permittivity and Born charges with their ground state (24 atoms, 24 k-points, further k-points of its own for the field's response): 3.2 min on 16 vCPUs (Intel Xeon).", "r²SCAN DFPT Γ-point phonons with their ground state (24 atoms, 120 k-points): 7.3 min on 16 vCPUs (Intel Xeon).", "Together these used 2.8 vCPU-hours."]}}